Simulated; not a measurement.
{"formula": "MgPd4Zn3", "space_group": "P4/mmm", "property": "relaxed structure and formation energy", "method": {"name": "r²SCAN", "program": "dft", "known_error": "On alloys and other crystals with few anions or none in our tests, it missed measured formation enthalpies by 0.05 eV per atom and volumes by 1.5% on average. Its competing phases and elements may have used any of our builds. Put on one zero, their energies agreed within 0.13 meV per atom in nine of ten, but about one magnetic run in fifty ended in another state."}, "notes": ["A learned potential took the relaxation's first steps, and DFT finished it. No distortion of lower symmetry was looked for, except any that an order of spins or orbitals brings, so the crystal may be unstable against one.", "The hull is built from a list of measured and predicted phases of these elements, in the same method. Most of those were relaxed by a learned potential and then loosely by DFT, which in a few left the potential's cell as it was.", "In our tests the cohesive energies of 22 transition metals missed by 0.4 eV per atom on average, and a compound carries its elements' errors in proportion.", "The states at the Fermi level are averaged over about 0.1 eV.", "A label such as Zn1 counts that element's sites, in the structure's order.", "The formation energy is relative to hcp Mg, fcc Pd (ferromagnetic in r²SCAN, unlike the real metal; the moments lower that metal by about 10 meV per Pd atom) and hcp Zn.", "Our list of phases has no other structure of this formula, so none was compared."], "values": {"formation_energy_eV_per_atom": -0.634, "energy_above_hull_meV_per_atom": 0, "cohesive_energy_eV_per_atom": 3.45, "band_gap_eV": 0.0, "states_at_fermi_level_per_eV_per_atom": 0.23, "unenhanced_sommerfeld_coefficient_mJ_per_K2_per_mol_of_atoms": 0.54, "density_g_per_cm3": 9.38, "volume_Å3_per_atom": 14.29, "magnetic_order": "none", "dimensions_of_bonding": 3, "is_polar": false, "nearest_neighbours_Å": {"Pd–Zn": 2.63, "Mg–Pd": 2.69}, "neighbours": {"Mg": "8 Pd at 2.69 Å and 4 Zn at 2.91 Å [cuboctahedron]", "Pd": "6 Zn (4 at 2.63 and 2 at 2.69 Å), 2 Mg at 2.69 Å and 4 Pd at 2.91 Å", "Zn1": "8 Pd at 2.63 Å and 4 Zn at 2.91 Å [distorted cuboctahedron]", "Zn2": "8 Pd at 2.69 Å and 4 Mg at 2.91 Å [cuboctahedron]", "Zn3": "8 Pd at 2.63 Å and 4 Zn at 2.91 Å [distorted cuboctahedron]"}, "lowest_mixture_of_other_formulas": [{"formula": "PdZn", "space_group": "P4/mmm", "share_of_atoms": 0.5, "formation_energy_eV_per_atom": -0.596, "structure_is_from": "the Materials Project"}, {"formula": "MgPd2Zn", "space_group": "P4/mmm", "share_of_atoms": 0.5, "formation_energy_eV_per_atom": -0.67, "structure_is_from": "OQMD"}], "energy_above_that_mixture_meV_per_atom": -1}, "structure": {"cell": {"a": 4.116, "c": 6.75}, "sites": [["Mg", "1a", 0, 0, 0], ["Pd", "4i", 0, 0.5, 0.2573], ["Zn", "1b", 0, 0, 0.5], ["Zn", "1c", 0.5, 0.5, 0], ["Zn", "1d", 0.5, 0.5, 0.5]], "relaxed_in": "r²SCAN", "before_relaxation": {"source": "a calculated one from the Alexandria database", "space_group": "P4/mmm", "cell": {"a": 4.173, "c": 6.79}, "sites": [["Mg", "1a", 0, 0, 0], ["Pd", "4i", 0, 0.5, 0.2558], ["Zn", "1b", 0, 0, 0.5], ["Zn", "1c", 0.5, 0.5, 0], ["Zn", "1d", 0.5, 0.5, 0.5]]}}, "notes_on_the_results": {"notes": ["The relaxed crystal is itself among the listed phases, one from Alexandria.", "No lower state came from starting with parallel spins."]}, "run_times": {"relaxation_and_ground_state": ["The learned potential PET-MAD, first guess at the structure, which DFT may not use (8 atoms): 10 s on 4 vCPUs (AMD EPYC).", "r²SCAN single point, 5 runs (8 atoms): from 7 s (72 k-points, spin-polarised) to 15 s (720 k-points) on 4 vCPUs (AMD EPYC), summing to 52 s.", "r²SCAN relaxation (8 atoms, 384 k-points, 7 steps): 19 s on 4 vCPUs (AMD EPYC).", "r²SCAN relaxation (8 atoms, 720 k-points, 4 steps): 10 s on 16 vCPUs (AMD EPYC).", "r²SCAN single point with band energies (8 atoms, 384 k-points, bands at 186 k-points): 14 s on 4 vCPUs (AMD EPYC).", "Together these used 9.0 vCPU-minutes."]}}